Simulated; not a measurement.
{"formula": "C16H14N8S2", "space_group": "P2_1/c", "property": "relaxed structure and formation energy", "method": {"name": "r²SCAN+rVV10", "program": "dft", "known_error": "On molecular and organic crystals with hydrogen in our tests, none with a Hubbard U, it put 14 formation energies 0.1 eV per atom below their measured enthalpies, and made volumes 5% too small, on average. Its competing phases and elements may have used any of our builds. Put on one zero, their energies agreed within 0.13 meV per atom in nine of ten, but about one magnetic run in fifty ended in another state."}, "notes": ["The hull is built from a list of measured and predicted phases of these elements, in the same method. Most of those were relaxed by a learned potential and then loosely by DFT, which in a few left the potential's cell as it was.", "The formation energy leaves out zero-point energy, which matters with so much hydrogen.", "The cohesive energy is relative to free atoms, and not to free molecules.", "An organic compound can lie far above the hull and still keep, since its bonds change only over high barriers.", "The groups are judged by their atoms' distances, and leave out bonds to metals.", "A label such as C1 counts that element's sites, in the structure's order.", "The formation energy is relative to graphite, H₂ molecules, N₂ molecules and orthorhombic S₈.", "Our list of phases has no other structure of this formula, so none was compared.", "In a crystal of molecules, the gap in r²SCAN+rVV10 was typically 35 to 45% narrower than by G₀W₀ in our tests."], "structure": {"cell": {"a": 9.304, "b": 13.439, "c": 6.726, "beta": 102.26}, "sites": [["C", "4e", 0.0289, 0.0383, 0.4354], ["C", "4e", 0.1213, 0.5926, 0.6861], ["C", "4e", 0.3553, 0.6747, 0.6382], ["C", "4e", 0.3458, 0.2112, 0.7973], ["C", "4e", 0.4055, 0.7275, 0.1535], ["C", "4e", 0.3978, 0.114, 0.8125], ["C", "4e", 0.452, 0.5949, 0.6547], ["C", "4e", 0.4447, 0.21, 0.3143], ["H", "4e", 0.0515, 0.5559, 0.203], ["H", "4e", 0.0611, 0.1071, 0.5193], ["H", "4e", 0.2291, 0.226, 0.7722], ["H", "4e", 0.3272, 0.6669, 0.1393], ["H", "4e", 0.3209, 0.0526, 0.8028], ["H", "4e", 0.4107, 0.5194, 0.6371], ["H", "4e", 0.4039, 0.1344, 0.3025], ["N", "4e", 0.0201, 0.1103, 0.8881], ["N", "4e", 0.024, 0.188, 0.017], ["N", "4e", 0.1058, 0.7176, 0.4741], ["N", "4e", 0.2014, 0.658, 0.6019], ["S", "4e", 0.1961, 0.504, 0.8642]], "relaxed_in": "r²SCAN+rVV10", "before_relaxation": {"source": "a measured one from the Crystallography Open Database", "space_group": "P2_1/c", "cell": {"a": 9.333, "b": 13.456, "c": 7.181, "beta": 103.55}, "sites": [["C", "4e", 0.0299, 0.0378, 0.4414], ["C", "4e", 0.1124, 0.59, 0.6961], ["C", "4e", 0.3442, 0.6725, 0.6461], ["C", "4e", 0.3599, 0.2105, 0.7951], ["C", "4e", 0.3932, 0.7303, 0.1639], ["C", "4e", 0.4097, 0.1148, 0.8123], ["C", "4e", 0.4407, 0.5951, 0.6571], ["C", "4e", 0.4574, 0.2129, 0.3064], ["H", "4e", 0.0453, 0.5533, 0.173], ["H", "4e", 0.0533, 0.0985, 0.5151], ["H", "4e", 0.2596, 0.2235, 0.7756], ["H", "4e", 0.3271, 0.6779, 0.1562], ["H", "4e", 0.3431, 0.0626, 0.8035], ["H", "4e", 0.4064, 0.5299, 0.6441], ["H", "4e", 0.4226, 0.1479, 0.294], ["N", "4e", 0.0298, 0.1037, 0.8778], ["N", "4e", 0.0387, 0.1782, 0.0088], ["N", "4e", 0.0906, 0.709, 0.4827], ["N", "4e", 0.1889, 0.654, 0.6122], ["S", "4e", 0.1934, 0.5064, 0.8726]]}}, "values": {"formation_energy_eV_per_atom": 0.102, "energy_above_hull_meV_per_atom": 294, "cohesive_energy_eV_per_atom": 4.91, "band_gap_eV": 3.62, "gap_is_direct": false, "least_direct_gap_eV": 3.68, "density_g_per_cm3": 1.55, "volume_Å3_per_atom": 10.27, "magnetic_order": "none", "covalent_groups_of_non_metals_per_formula_unit": {"C16H14N8S2": 1}, "dimensions_of_bonding": 0, "is_polar": false, "nearest_neighbours_Å": {"C–H": 1.08, "N–N": 1.29, "C–N": 1.33, "C–C": 1.38, "C–S": 1.73}, "neighbours": {"C1": "2 H at 1.09 Å (109° apart), 1 C at 1.52 Å and 1 S at 1.81 Å (C–C–S 112°)", "C2": "2 N at 1.33 and 1.35 Å (108° apart) and 1 S at 1.73 Å", "C3": "2 C at 1.39 Å and 1 N at 1.42 Å", "C4, C5, C6, C7 and C8": "1 H at 1.08 Å and 2 C at 1.38 to 1.39 Å (C–C–C 119 to 121°)", "H1, H2, H3, H4, H5, H6 and H7": "1 C at 1.08 to 1.09 Å", "N1": "1 C at 1.33 Å and 1 N at 1.35 Å (C–N–N 106°)", "N2 and N3": "2 N at 1.29 to 1.36 Å (106 to 112° apart)", "N4": "2 C at 1.35 and 1.42 Å and 1 N at 1.36 Å", "S": "2 C at 1.73 and 1.81 Å (99° apart)"}, "lowest_mixture_of_other_formulas": [{"formula": "C3H6N6", "space_group": "P2_1/c", "share_of_atoms": 0.375, "formation_energy_eV_per_atom": -0.23}, {"formula": "C", "share_of_atoms": 0.325}, {"formula": "(NH4)2S", "space_group": "Fm-3m", "share_of_atoms": 0.206, "formation_energy_eV_per_atom": -0.377, "structure_is_from": "OQMD"}, {"formula": "(NH4)2S5", "space_group": "P2_1/c", "share_of_atoms": 0.094, "formation_energy_eV_per_atom": -0.3, "structure_is_from": "the Materials Project"}], "energy_above_that_mixture_meV_per_atom": 294}, "measured": ["Measured at an unlisted temperature: a = 9.333 Å, b = 13.456 Å, c = 7.181 Å and β = 103.55° (source paper unknown; COD 2203965). The relaxed volume is 6.3% smaller. In the measured cell, the relaxed fractional coordinates put every atom but H within 0.21 Å of its measured place, and every H within 0.29 Å. A measured place of H is often rough, above all where it was found with X-rays, which hardly see H and put it too near the atom that it is bonded to."], "notes_on_the_results": {"notes": ["DFT reaches this structure both by itself and after a learned potential has taken the relaxation's first steps. No distortion of lower symmetry was looked for, except any that an order of spins or orbitals brings, so the crystal may be unstable against one.", "Its volume ends 6% smaller and its cell's c ends 6% shorter than in the measured structure from which it began. The calculation leaves out thermal and zero-point expansion.", "The strongest bonds, judged by their lengths, form separate C₁₆H₁₄N₈S₂ groups, and the shortest contact between those is H–H at 2.35 Å. Between atoms other than H it is C–N at 3.23 Å.", "No moments survive from a start with parallel spins.", "The band gap is indirect, from Γ to the zone-boundary point k = (0.5, 0, 0). The least direct gap lies at a point near k = (0.41, 0, 0.07). Here k is in the reciprocal axes of the conventional cell."]}, "run_times": {"relaxation_and_ground_state": ["The learned potential PET-MAD, first guess at the structure, which DFT may not use (80 atoms): 44 s on 4 vCPUs (AMD EPYC).", "r²SCAN+rVV10 single point, 2 runs (80 atoms, 12 k-points, spin-polarised): 20 to 30 s each on 16 vCPUs (Intel Xeon).", "r²SCAN+rVV10 relaxation, 5 runs (80 atoms): from 12 s (12 k-points, 2 steps) to 49 s (12 k-points, 14 steps) on 16 vCPUs, summing to 2.0 min.", "r²SCAN+rVV10 single point with band energies, 3 runs (80 atoms, 12 k-points): from 11 s (bands at 14 k-points) to 22 s (bands at 57 k-points) on 16 vCPUs, summing to 47 s.", "Together these used 62 vCPU-minutes."]}}